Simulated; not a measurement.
{"formula": "PbBiInCl6", "space_group": "P-31c", "property": "electric field gradients and quadrupole couplings", "method": {"name": "r²SCAN+rVV10", "program": "dft", "known_error": "In our tests on 74 crystals, 83 quadrupole couplings of various elements lay typically 10% from the measured ones, and within 25% four times in five, though small ones can be far off."}, "notes": ["The gradients are for atoms at rest. Vzz is the tensor's principal value of largest size. A coupling is the size of eQVzz/h, for the isotope's tabulated quadrupole moment Q (Stone, IAEA, INDC(NDS)-0833, 2021, and for Bi arXiv:2503.19488). The gradients are calculated with harder PAW data than usual, which can change the gradients at elements other than Bi by about a tenth.", "Spin–orbit coupling is left out, which can move the gradients at and beside Pb, Bi and In. In our tests it moved some heavy elements' by next to nothing, and Bi's in Bi₂Se₃ by over half.", "The remaining notes are on the crystal's structure and ground state.", "Without spin–orbit coupling, the gap in r²SCAN+rVV10 of a compound of Pb, Bi or Po can be far wider than the real one, as it is in PbTe and Bi₂Te₃.", "With spin–orbit coupling a gap in r²SCAN+rVV10 is usually too narrow, so it needn't be nearer the real one than the gap without."], "caution": "Some of these results are doubtful; see the notes after them.", "structure": {"cell": {"a": 7.306, "c": 12.805}, "sites": [["Pb", "2c", "1/3", "2/3", 0.25], ["Bi", "2d", "2/3", "1/3", 0.25], ["In", "2b", 0, 0, 0], ["Cl", "12i", 0.0181, 0.3731, 0.6275]], "relaxed_in": "r²SCAN+rVV10", "starting_structure": "a calculated one from the Alexandria database"}, "values": {"sites": {"Pb": {"Vzz_1e21_V_per_m2": 5.53, "asymmetry": 0.0}, "Bi": {"Vzz_1e21_V_per_m2": 2.75, "asymmetry": 0.0, "Vzz_axis": "along c", "isotope": "209Bi", "quadrupole_coupling_size_MHz": 28.0, "highest_NQR_line_MHz": 4.67}, "In": {"Vzz_1e21_V_per_m2": 0.9, "asymmetry": 0.0, "isotope": "115In", "quadrupole_coupling_size_MHz": 16.9, "highest_NQR_line_MHz": 2.81}, "Cl": {"Vzz_1e21_V_per_m2": -7.9, "asymmetry": 0.89, "isotope": "35Cl", "quadrupole_coupling_size_MHz": 15.6, "highest_NQR_line_MHz": 8.77}}}, "ground_state": {"method": "r²SCAN+rVV10", "program": "dft", "energy_above_hull_meV_per_atom": 110, "magnetic_order": "none"}, "notes_on_the_results": {"notes": ["By Löwdin's projections, Bi's p orbital along the axis of Vzz holds 0.59 electrons, and the two across it 0.61 each on average. These counts move charge from anions to cations, so they compare only between sites with like neighbours, and to about 0.03 electron. In our tests an imbalance of under 0.2 electron followed the gradient poorly.", "Where the asymmetry is near 1, Vzz's sign and axis say little."]}, "run_times": {"this_property": ["r²SCAN+rVV10 single point with electric field gradients (18 atoms, 75 k-points, 800 eV cutoff): 49 s on 16 vCPUs (Intel Xeon).", "r²SCAN+rVV10 single point (18 atoms, 75 k-points): 13 s on 16 vCPUs (Intel Xeon).", "Together these used 17 vCPU-minutes."]}}